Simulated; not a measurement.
{"formula": "Rb4OBrCl", "space_group": "Cmcm", "property": "effective masses", "method": {"name": "r²SCAN+rVV10 without spin–orbit coupling or phonons, as the bare bands' conductivity masses, averaged over each edge's carriers at 300 K", "program": "The DFT code and BoltzTraP2 26.3.1"}, "notes": ["A carrier's mass is the harmonic mean over directions.", "The distance to the next band is the least at one k-point, among the states within 0.1 eV of the edge.", "Values are capped at 50 mₑ. A heavier mass is only rough, and the interpolation's noise can make it far too light."], "caution": "Some of these results are doubtful; see the notes after them.", "structure": {"cell": {"a": 7.56, "b": 16.817, "c": 7.569}, "sites": [["Rb", "4c", 0, 0.089, 0.25], ["Rb", "4c", 0, 0.4045, 0.25], ["Rb", "8d", 0.25, 0.25, 0], ["O", "4c", 0, 0.2471, 0.25], ["Br", "4c", 0, 0.6072, 0.25], ["Cl", "4c", 0, 0.888, 0.25]], "relaxed_in": "r²SCAN+rVV10", "starting_structure": "a calculated one from the Alexandria database"}, "values": {"electron_mass_mₑ": 0.44, "electron_masses_by_direction_mₑ": {"along c": 0.42, "along a": 0.42, "along b": 0.49}, "electron_density_of_states_mass_mₑ": 0.43, "effective_density_of_conduction_states_at_300_K_per_cm3": 7.2e+18, "conduction_bottom_at": "Γ", "distance_to_the_next_conduction_band_eV": 1.61, "hole_mass_mₑ": 1.4, "hole_masses_by_direction_mₑ": {"along a": 0.91, "along c": 0.94, "along b": "over 50"}, "hole_density_of_states_mass_mₑ": 5.8, "effective_density_of_valence_states_at_300_K_per_cm3": 3.5e+20, "valence_top_at": "Γ", "distance_to_the_next_valence_band_eV": 0.0}, "ground_state": {"method": "r²SCAN+rVV10", "program": "dft", "energy_above_hull_meV_per_atom": 35, "magnetic_order": "none"}, "notes_on_the_results": {"notes": ["Holes, whose edge lies at Γ: 0.91 mₑ along a, 0.94 along c and 450 along b, with a harmonic mean of 1.38. Their density-of-states mass, with all bands and valleys, is 5.81 mₑ. Two bands meet at the edge, to within 5 meV.", "The gap of these bands, 0.77 eV, is well under HSE06's with spin–orbit coupling, 1.70, so their edges may be other states than the real ones, or have other shapes.", "The remaining notes are on the crystal's structure and ground state.", "At its size, the gap in r²SCAN+rVV10 is typically 20 to 40% too narrow, by our tests, and can be under half the real one."], "on_the_method": {"known_error": "These bands' gap is far from HSE06's, which our tests don't cover, and a light band's mass can then be off by a factor of two or more."}}, "run_times": {"this_property": ["r²SCAN+rVV10 single point with band energies, 6 runs (14 atoms, 48 k-points): from 11 s (bands at 27 k-points) to 48 s (bands at 320 k-points) on 16 vCPUs (Intel Xeon), summing to 3.0 min.", "BoltzTraP2, band interpolation and Boltzmann transport (14 atoms, 3 bands, 669 irreducible k-points): 11 s on 4 vCPUs (AMD EPYC).", "Together these used 48 vCPU-minutes."]}}